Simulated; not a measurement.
{"formula": "Y8CP3Te4", "space_group": "R-3m", "property": "plasma frequency and Fermi velocity", "method": {"name": "r²SCAN+rVV10", "program": "The DFT code and BoltzTraP2 26.3.1", "known_error": "In our tests on 28 metals, its plasma frequencies missed the measured ones by 13% in the median and were mostly too high, most of all in the magnets Fe and FeSn, at 1.7 and 2.6 times the measured."}, "notes": ["BoltzTraP2 interpolated the bands from 189 irreducible k-points. The sums over the Fermi surface are at 300 K, without spin–orbit coupling. The plasma frequency is Drude's, unscreened. All electrons are taken to have one mean free path λ, which isn't calculated. Correlations that make electrons heavier are left out."], "structure": {"cell": {"a": 8.106, "c": 20.963}, "sites": [["Y", "6c", 0, 0, 0.2628], ["Y", "18h", 0.1561, 0.8439, 0.0674], ["C", "3a", 0, 0, 0], ["P", "9e", 0.5, 0, 0], ["Te", "3b", 0, 0, 0.5], ["Te", "9d", 0.5, 0, 0.5]], "relaxed_in": "r²SCAN+rVV10", "starting_structure": "a calculated one from the Alexandria database"}, "values": {"plasma_frequency_eV": 3.22, "rms_fermi_velocity_1e5_m_per_s": 5.34, "resistivity_times_mean_free_path_1e-16_ohm_m2": 26.5, "lowest_plasma_frequency_eV": 2.23, "highest_plasma_frequency_eV": 3.61, "resistivity_times_mean_free_path_along_best_axis_1e-16_ohm_m2": 21.1, "resistivity_times_mean_free_path_along_worst_axis_1e-16_ohm_m2": 53.2}, "ground_state": {"method": "r²SCAN+rVV10", "program": "dft", "energy_above_hull_meV_per_atom": 19, "magnetic_order": "none"}, "notes_on_the_results": {"notes": ["The plasma frequency is 3.61 eV in the ab plane and 2.23 along c, with a root mean square of 3.22. On their own k-mesh, these sums have 0.35 states per eV and atom at the Fermi level.", "The resistivity times λ is 21.1 × 10⁻¹⁶ Ω m² in the ab plane and 53.2 along c, with a harmonic mean of 26.5."]}, "run_times": {"this_property": ["r²SCAN+rVV10 single point with band energies, 5 runs (16 atoms, 5×5×5 k-mesh): from 9 s (bands at 32 k-points) to 41 s (bands at 320 k-points) on 16 vCPUs (AMD EPYC), summing to 1.8 min.", "BoltzTraP2, band interpolation and Boltzmann transport, 3 runs (16 atoms, 4 bands): from 3 s (32 irreducible k-points) to 4 s (189 irreducible k-points) on 4 vCPUs (AMD EPYC), summing to 10 s.", "Together these used 29 vCPU-minutes."]}}